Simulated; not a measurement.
{"formula": "Ba3SnP3", "space_group": "P2_1/c", "property": "large polarons", "method": {"name": "r²SCAN+rVV10, by Fröhlich's model and Feynman's solution of it, from the band masses, the Born charges and the vibrations at Γ, with the response to a field in r²SCAN", "program": "dft", "known_error": "In our tests on six simple semiconductors and halides, the electrons' coupling lay within 20% of the value that follows from measurements in five (listed by Devreese, arXiv:cond-mat/0004497) and was half of it in CuCl (whose measured phonon we took from memory), and holes, edges of d or f bands and compounds of Pb, Bi or Po weren't tested."}, "notes": ["Spin–orbit coupling is left out. Where an edge is made of the levels of Sn, other than s levels, it can change that carrier's mass severalfold, and the other values change with the mass.", "Masses are in electron masses, at the polar phonons' energy from each band edge, and α is the Fröhlich coupling. The model leaves out short-range forces, which can trap a carrier whatever its α.", "Here k is in the reciprocal vectors of the cell that is given."], "caution": "Some of these results are doubtful; see the notes after them.", "values": {"electron_frohlich_coupling": 1.48, "electron_polaron_binding_meV": 35, "electron_polaron_mass_m_e": 0.94, "hole_frohlich_coupling": 1.31, "hole_polaron_binding_meV": 31, "hole_polaron_mass_m_e": 0.67, "mean_longitudinal_polar_phonon_meV": 23}, "structure": {"cell": {"a": 8.819, "b": 12.697, "c": 8.625, "beta": 114.23}, "sites": [["Ba", "4e", 0.0001, 0.1648, 0.0088], ["Ba", "4e", 0.2321, 0.5696, 0.2016], ["Ba", "4e", 0.4396, 0.2053, 0.821], ["Sn", "4e", 0.3354, 0.5062, 0.8616], ["P", "4e", 0.1664, 0.1322, 0.433], ["P", "4e", 0.2574, 0.6972, 0.8749], ["P", "4e", 0.3407, 0.0314, 0.0806]], "relaxed_in": "r²SCAN+rVV10", "starting_structure": "a calculated one from the Materials Project"}, "ground_state": {"method": "r²SCAN+rVV10", "program": "dft", "energy_above_hull_meV_per_atom": 0, "magnetic_order": "none"}, "notes_on_the_results": {"notes": ["ε∞ is 9.24 and ε₀ is 25.4, and 1/ε∞ − 1/ε₀, as a mean over directions, is 0.0685. The longitudinal polar modes that screen most lie between 10 and 41 meV. One mean stands for them only roughly.", "Electrons, at a point near k = (0.04, 0, −0.18): the conductivity mass is 0.70, and α uses ⟨√m⟩² = 0.75. Summed over the polar modes, α is 1.48, and with a mean phonon of 23 meV the length √(ħ/2mω) is 14.8 Å. The polaron is bound by 35.4 meV, and its mass is 0.94.", "Holes, at a point near k = (0.09, 0, −0.29): the conductivity mass is 0.51, and α uses ⟨√m⟩² = 0.58. Summed over the polar modes, α is 1.31, and with a mean phonon of 23 meV the length √(ħ/2mω) is 16.7 Å. The polaron is bound by 31.2 meV, and its mass is 0.67. With the band's anisotropy, the coupling is taken to add to the polaron's mass as α = 1.53 would in a round band. By direction and band, the masses run from about 0.28 to 1.9 or more, so one mass stands for them only roughly.", "With so narrow a calculated gap, ε∞ and a light band's mass can be far off, and the polarons' values with them.", "The remaining notes are on the crystal's structure and ground state.", "At its size, the gap in r²SCAN+rVV10 is typically 20 to 40% too narrow, by our tests, and can be under half the real one."]}, "run_times": {"this_property": ["r²SCAN+rVV10 finite-difference Γ-point phonons with their ground state (28 atoms, 32 k-points): 7.0 min on 16 vCPUs (AMD EPYC).", "r²SCAN DFPT permittivity and Born charges with their ground state (28 atoms, 32 k-points, further k-points of its own for the field's response): 4.8 min on 16 vCPUs (AMD EPYC).", "r²SCAN+rVV10 single point with band energies, 5 runs (28 atoms, 12 k-points): from 8 s (bands at 1 k-point) to 72 s (bands at 197 k-points) on 16 vCPUs (AMD EPYC), summing to 2.8 min.", "Together these used 3.9 vCPU-hours."]}}